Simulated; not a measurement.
{"formula": "Rb4Pa3UO12", "space_group": "Im-3m", "property": "orbital make-up of the electronic states", "method": {"name": "r²SCAN, with Löwdin's projections of the states", "program": "our DFT code", "known_error": "In our tests on 61 crystals, our DFT code and VASP agreed within 0.05 eV on a centre and 1 point on a share nine times in ten, but another choice of orbitals often changes a share by 10 to 60% of itself, and typically moves a centre by 0.1 eV, or by 0.3 for an early metal's d and 0.7 for a metal's p."}, "notes": ["Our DFT code projects the states on free atoms' orbitals, made orthogonal by Löwdin's method, and our own script averages over energy, so counts and shares are approximate.", "A shell's centre is the mean energy of the middle 80% of its filled states, over all its element's atoms, and its marks are the means around their 10% and 90% points. Its count includes its share of the bonds, so a formally empty shell has one too.", "What a shell has below the lowest energy that is counted, as in the 2s bands of N, O and F, is left out, so its count can be short.", "Energies are from the valence-band top, and states are counted down to −12 eV, or −17 for Rb 4p. A shell may have gaps between its marks, so its centre is a mean and needn't be a level. Weight in a distant band can pull a mark far out, and the centre too.", "In reality the 5f states of Pa and U are much changed by spin–orbit coupling and by correlation, which are left out, so their figures are only a rough guide.", "The shares of the highest filled and the lowest empty state are means over any states that are degenerate with them. Those within 0.3 eV can differ, since a flatter band nearby can outweigh that state.", "The rest of the states lies in shells that aren't named, such as most elements' outer s, or in no orbital, as between the atoms. Most metals' empty p shells aren't projected on, so their neighbours' counts and shares take in part of that weight.", "The d shells of Pa and U are wide enough to take in part of the neighbours' states, so their weight in the filled states can be too high.", "These states are calculated without spin–orbit coupling, which would split Rb 4p.", "The remaining notes are on the crystal's structure and ground state.", "Few compounds of Pa have been made, so a missing competing phase is likelier than usual.", "A partly filled 5f shell has several states in r²SCAN, and a calculation can end in one that is up to 0.1 eV per atom above the lowest, with another gap and another ranking of the magnetic orders.", "The ground state's moments on uranium are the spins alone, without the orbital moments that spin–orbit coupling brings. The real moments on uranium, and their order, may be quite different, or they may vanish.", "r²SCAN puts the filled 5f levels of uranium too high and the empty ones too low, so the real gap may be much wider than r²SCAN's, as it was by 1.5 to 2 eV in our tests of three dioxides.", "With spin–orbit coupling a gap in r²SCAN is usually too narrow, so it needn't be nearer the real one than the gap without.", "r²SCAN can choose the wrong magnetic order, or give one to a crystal that really has none."], "caution": "The crystal's structure or ground state is in some doubt; see the notes after the results.", "values": {"filled_shells": {"Rb 4p": {"electrons_per_atom": 5.9, "centre_eV": -10.66, "lower_mark_eV": -10.8, "upper_mark_eV": -10.4}, "Pa 6d": {"electrons_per_atom": 1.7, "centre_eV": -4.4, "lower_mark_eV": -6.8, "upper_mark_eV": -3.4}, "Pa 5f": {"electrons_per_atom": 1.5, "centre_eV": -3.27, "lower_mark_eV": -4.3, "upper_mark_eV": -2.2}, "U 6d": {"electrons_per_atom": 1.6, "centre_eV": -4.31, "lower_mark_eV": -6.6, "upper_mark_eV": -3.4}, "U 5f": {"electrons_per_atom": 2.6, "centre_eV": -1.95, "lower_mark_eV": -3.9, "upper_mark_eV": 0.0}, "O 2p": {"electrons_per_atom": 4.7, "centre_eV": -3.4, "lower_mark_eV": -4.8, "upper_mark_eV": -2.2}}, "shares_within_0.3_eV_of_the_valence_band_top_percent": {"U 5f": 100}, "shares_within_0.3_eV_of_the_conduction_band_bottom_percent": {"Pa 5f": 58, "U 5f": 37, "O 2p": 2, "Pa 6d": 1, "the rest": 1}, "shares_of_the_highest_filled_state_percent": {"U 5f": 99, "the rest": 1}, "shares_of_the_lowest_empty_state_percent": {"Pa 5f": 99, "the rest": 1}, "other_spins_edge_below_the_valence_band_top_eV": 1.59, "other_spins_edge_above_the_conduction_band_bottom_eV": 0.01, "top_and_bottom_have_opposite_spins": true}, "structure": {"cell": {"a": 8.738}, "sites": [["Rb", "8c", 0.25, 0.25, 0.25], ["Pa", "6b", 0, 0.5, 0.5], ["U", "2a", 0, 0, 0], ["O", "12d", 0.25, 0, 0.5], ["O", "12e", 0.2486, 0, 0]], "relaxed_in": "r²SCAN", "starting_structure": "a calculated one from the Alexandria database"}, "ground_state": {"method": "r²SCAN", "program": "our DFT code", "energy_above_hull_meV_per_atom": 1, "magnetic_order": "ferromagnetic", "kind_of_order_is_decided_in_this_method": false}, "notes_on_the_results": {"notes": ["The highest energy at which Rb 4p holds most of the states is −10.48 eV, and the next band begins 4.65 eV above that.", "The remaining notes are on the crystal's structure and ground state.", "The magnetic order is undecided, since the lowest states are too close to rank with confidence. The spins lie 7.6 Å or more apart and hardly couple, so they would be paramagnetic at all but the lowest temperatures."]}, "run_times": {"this_property": ["Our DFT code, r²SCAN single point with density of states (20 atoms, 4×4×4 k-mesh, 9×9×9 k-mesh for the density of states, spin-polarised): 18 s on 16 vCPUs (AMD EPYC)."]}}